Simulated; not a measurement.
{"property": "migration barrier, by several methods", "host": "La2O3", "host_structure": "hexagonal", "defect": "interstitial Al", "charge": 1, "unpaired_electrons": 0, "definition": "The highest point of the lowest path that was found on which the guest can travel without end in at least one direction, counted from the defect's lowest form (a form is a relaxed local minimum), at a fixed charge and spin. As for diffusion in equilibrium, the path needn't pass through that form, though a guest that starts there has to get out of it first. The guest may take a host atom's site while that atom stays beside it (within 3.3 Å for the lowest form, unless the path has a lower one, and about 4.7 Å on the way, or 0.3 Å more in the larger cell). It leaves out the energy to form the defect, and any trapping at others. That path is r²SCAN's, for travel within the (0 0 1) plane. A rough first look in r²SCAN tried the charges +3 and +1. This one was taken as the lowest of those over part of the gap. It needn't be the stable one at a given Fermi level.", "in_every_method": "The structures are r²SCAN's, in fixed supercells on the host's r²SCAN lattice, and the other methods' values are at those. A method shares the doubts of those that it builds on. There is no zero-point, thermal or spin–orbit term, and the two functionals have no added dispersion term. The values are for supercells with no spin polarisation, and a state with opposite moments on two parts of the defect can be lower. A charged cell has a uniform background, and no correction, which would nearly cancel in a barrier.", "check_against_measurements": "The only measured barriers of interstitials in oxides were of H, Li and He in TiO₂, SnO₂ and In₂O₃. The methods agreed far better with each other than with those. The search can miss a lower form or path, which no later method would mend, and a measured barrier can include trapping or be along a harder direction.", "methods": [{"method": "r²SCAN", "program": "dft", "how": "Plane-wave PAW DFT, on the host's r²SCAN lattice, with the supercell fixed and all atoms free. Forms were relaxed from many starts and joined by climbing-image elastic bands, in r²SCAN at 420 eV, in 90 sites with one mean-value k-point. The search then went on from its low forms and hops in 240 sites with the Γ point. In all it took 117 relaxations and 108 bands in r²SCAN. r²SCAN's barrier is from single points on the deciding structures, at 520 eV with one mean-value k-point. Those runs were made earlier, and aren't among the times below.", "known_error": "It missed 5 measured barriers in oxides by 0.42 eV on average (at worst 1.16 too low).", "doubts": ["Some of these results are doubtful; see the notes after them."], "barrier_eV": 1.1, "notes_on_the_results": {"doubts": ["The lowest form's or the saddle's largest moves, in the smaller cell and then in HSE06, add up to over 0.8 Å, so HSE06's value is less sure. That was in the earlier runs, in which HSE06 also relaxed the structures."]}}, {"method": "HSE06", "program": "dft", "how": "r²SCAN's value, plus the change from r²SCAN to HSE06 in self-consistent single points, in 90 sites at 520 eV with one mean-value k-point.", "known_error": "It missed 5 measured barriers in oxides by 0.44 eV on average (at worst 1.17 too low).", "barrier_eV": 0.97}, {"method": "RPA+ on r²SCAN's orbitals", "program": "dft", "how": "r²SCAN's value, plus the change from r²SCAN to exact exchange with random-phase correlation and a local short-range correction, evaluated once on r²SCAN's orbitals. That is for the whole cell of 90 sites at 500 eV, without the cores' correlation, at the one k-point (½, ½, 0).", "known_error": "It missed 5 measured barriers in oxides by 0.47 eV on average (at worst 1.16 too low). Another k-point moved its change by up to 0.24 eV in a test with a small gap, and by 0.03 or less in four others.", "barrier_eV": 1.02, "each_run_with_its_scf": ["37.5 minutes on 32 vCPUs, with 26 GiB", "26.8 minutes on 32 vCPUs, with 26 GiB"]}, {"method": "RPA+ on HSE06's orbitals", "program": "dft", "how": "HSE06's value, plus the change from HSE06 to exact exchange with random-phase correlation and a local short-range correction, evaluated once on HSE06's orbitals. That is for the whole cell of 90 sites at 500 eV, without the cores' correlation, at the one k-point (½, ½, 0).", "known_error": "It missed 5 measured barriers in oxides by 0.47 eV on average (at worst 1.16 too low). Other k-points moved its change by up to 0.05 eV in five hops in Si and Ge.", "barrier_eV": 1.07, "each_run_with_its_scf": ["37.9 minutes on 32 vCPUs, with 43 GiB", "45.4 minutes on 32 vCPUs, with 42 GiB"]}, {"method": "CCSD(T) embedded in RPA+", "program": "dft", "how": "The value in RPA+ on HSE06's orbitals, plus the change when coupled cluster with singles, doubles and perturbative triples replaces it for 58 electrons on and around 1 Al, 3 O and 4 La, in the same cell and at the same k-point. It keeps about 8 to 11 virtual natural orbitals for each occupied one, with an MP2 correction for more. The rest of the crystal stays in RPA+.", "known_error": "It missed 5 measured barriers in oxides by 0.46 eV on average (at worst 1.13 too low). A larger region or more virtual orbitals moved it by up to 0.03 eV in five simple closed-shell hops.", "barrier_eV": 1.16, "each_run_with_its_scf_and_rpa": ["83.8 minutes on 32 vCPUs, with 43 GiB", "93.7 minutes on 32 vCPUs, with 42 GiB"]}], "warnings_in_those_runs": {"correlation_precision": "With these settings, the correlated method runs partly below double precision."}, "structures": {"about": "r²SCAN's places in the smaller cell, in Å, of the atoms near the change, at the minimum and then at the saddle, where like atoms are paired by nearness. The saddle needn't lie beside the minimum, so the arrows needn't show a single hop, and an atom's periodic image may be nearer to the guest than the place that is shown. A star marks CCSD(T)'s region.", "unit_cell_ang": [[3.936, 0.0, 0.0], [-1.968, 3.408, 0.0], [0.0, 0.0, 6.124]], "supercell_ang": [[-5.904, 10.225, 0.0], [-5.904, -10.225, 0.0], [0.0, 6.817, 12.248]], "atoms": ["Al* 0.00 0.00 0.00 → -0.57 -0.49 0.13", "O* -1.19 1.09 -0.84 → -1.32 1.71 -2.21", "O* -1.08 -0.62 1.35 → -1.01 -0.77 1.79", "O* 0.35 -1.58 -0.84 → 0.44 -1.78 -0.54", "La* -3.11 2.65 -1.52 → -3.25 2.78 -1.63", "La* 0.78 2.65 -1.50 → 0.73 2.63 -1.52", "La* -1.46 -0.84 -2.31 → -1.39 -0.63 -2.43", "La* -1.14 1.64 -4.63 → -1.17 1.76 -4.64", "O -3.09 -1.78 -0.97 → -2.71 -1.55 -0.71", "O -1.18 3.62 -2.97 → -1.18 4.21 -3.20", "La -1.21 1.78 1.88 → -1.17 1.76 1.96", "O -3.31 0.50 -3.07 → -3.52 0.22 -3.18", "La 0.94 -1.94 1.88 → 1.03 -2.11 1.96", "O 0.83 0.48 -3.14 → 1.02 0.23 -3.11", "O -3.08 2.71 0.89 → -2.98 2.65 0.79", "O 2.84 -0.85 0.95 → 2.70 -0.79 1.00", "O 0.69 2.88 0.95 → 0.66 2.73 0.87", "La 2.68 -0.65 -1.50 → 2.62 -0.72 -1.47"]}, "run_times": ["r²SCAN single point, in the DFT code, 2 runs (91 atoms): 16 to 20 s each on 16 vCPUs (AMD EPYC).", "HSE06 single point, in the DFT code, 2 runs (91 atoms): 82 to 91 s each on 16 vCPUs (AMD EPYC).", "RPA+ single point on r²SCAN's orbitals, in the DFT code, 2 runs (91 atoms): 1,609 to 2,252 s each on 32 vCPUs (AMD EPYC).", "RPA+ single point on HSE06's orbitals, in the DFT code, 2 runs (91 atoms): 2,273 to 2,723 s each on 32 vCPUs (AMD EPYC).", "CCSD(T) within RPA+ single point on HSE06's orbitals, in the DFT code, 2 runs (91 atoms): 5,028 to 5,625 s each on 32 vCPUs (AMD EPYC)."]}